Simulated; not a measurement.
{"formula": "GaBr", "space_group": "C2/m", "property": "Bader charges", "method": {"name": "r²SCAN+rVV10, with Bader's analysis of the density", "program": "our DFT code", "known_error": "In our tests on over 100 crystals, our DFT code's and VASP's mean charges of an element differed by 0.01 e in the median, and by about 0.3 e at most, in perchlorates, where our DFT code's match a calculation with all the electrons."}, "notes": ["A Bader charge is not an oxidation state: in a salt it's usually smaller, and in an alloy it also counts how the atoms share the space.", "Our own script averages the atoms' charges, and gives any maximum of the density on a bond between two like atoms of a non-metal or metalloid to those atoms."], "caution": "The crystal's structure or ground state is in some doubt; see the notes after the results.", "values": {"mean_charges_e": {"Ga": 0.55, "Br": -0.55}, "mean_basin_volumes_Å3": {"Ga": 21.6, "Br": 39.4}}, "structure": {"cell": {"a": 8.763, "b": 4.589, "c": 6.761, "beta": 112.96}, "sites": [["Ga", "4i", 0.2016, 0, -0.0004], ["Br", "4i", 0.0893, 0, 0.296]], "relaxed_in": "r²SCAN+rVV10", "starting_structure": "a calculated one from the Open Quantum Materials Database"}, "ground_state": {"method": "r²SCAN+rVV10", "program": "our DFT code", "energy_above_hull_meV_per_atom": 29, "magnetic_order": "none"}, "notes_on_the_results": {"notes": ["The basins leave out 3% of the cell, where the density is under 0.001 electrons per bohr³.", "The remaining notes are on the crystal's structure and ground state.", "At its size, the gap in r²SCAN+rVV10 is typically 20 to 40% too narrow, by our tests, and can be under half the real one."]}, "run_times": {"this_property": ["Our DFT code, r²SCAN+rVV10 single point with Bader charges (4 atoms, 320 k-points): 11 s on 4 vCPUs (Intel Xeon)."]}}